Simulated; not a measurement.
{"material": "amorphous In₈₅Si₈Mg₇ oxide", "family": "amorphous oxide semiconductors", "design": {"base": "In", "second": "Mg", "second_percent": 7, "third": "Si", "third_percent": 8, "fourth": null, "fourth_percent": 0}, "nominal_atomic_percent": {"In": 33.93, "Mg": 2.79, "O": 60.08, "Si": 3.19}, "method": "One cell of this glass, which learned potentials quenched from the melt and DFT then relaxed. One cell's values scatter about the glass's. Springs kept the hot anions from pairing. So fast a quench leaves more disorder than a real glass has, and the composition may really crystallise or unmix. VASP then calculated the cells in r²SCAN+rVV10 at one k-point, without spin. A cell counts as relaxed if no force is over 0.15 eV/Å. A learned potential proposes how the ions follow a strain or a field, and directions in which it slides are pinned. That can leave one cell's modulus a fifth too high. The moduli are Voigt's averages, an upper bound. Neighbours are counted within 1.32 times the cation's usual distance to its three nearest anions, and their means are over the cations. The mean bond length averages each kind of bond's median. The formation energy is from the elements' crystals and molecules, whose runs had their own cutoff and k-meshes, with no correction. The electrons' responses are plain r²SCAN's. The spectrum is of independent electrons on a finer mesh, with the empty bands raised by HSE06's shift. Tauc's line is fitted where α is 30,000 to 200,000 per cm, and no gap is given where it ends well below the cells' lowest transitions. The index is at 633 nm, from ε∞ in a finite field, with that spectrum's dispersion.", "check_against_measurements": {"summary": "Against measurements on dense films and bulk glasses of oxides and oxynitrides, this method's mean error, and its root-mean-square error in a change, were: density 1% low and 5% (45 cases); Young's modulus 18% low and 21% (29 cases); index 1% high and 3% (34 cases); dielectric constant κ 3% low and 37% (76 cases); Tauc gap 13% low and 23% (31 cases, and 1 with no value). Over amorphous materials of all sorts, they were 1% high and 2% for 50 bond lengths, and 1% high and 13% for 53 coordination numbers. No formation energy or thermal conductivity was compared.", "properties": {"density": {"bar": "met", "least_change_taken_as_resolved": "12%"}, "Young's modulus": {"bar": "missed, with an error in a change of 21% (23% among films), against a bar of 11% and 64% for predicting no change", "least_change_taken_as_resolved": "26%"}, "refractive index": {"bar": "missed, with an error in a change of 4.1% among films, against a bar of 3.5% and 19% for predicting no change", "least_change_taken_as_resolved": "7%"}, "dielectric constant κ": {"bar": "missed, with an error in a change of 37% (45% among films), against a bar of 15% and 90% for predicting no change", "least_change_taken_as_resolved": "57%"}, "mean bond length": {"bar": "missed, with an error in a change of 2.7% among films, against a bar of 2% and 22% for predicting no change", "least_change_taken_as_resolved": "4%"}, "mean coordination number": {"bar": "missed, with an error in a change of 13% (15% among films), against a bar of 10% and 69% for predicting no change", "least_change_taken_as_resolved": "17%"}}}, "atoms_in_the_cell": {"In": 34, "Mg": 3, "O": 60, "Si": 3}, "density_g_per_cm3": 6.419, "youngs_modulus_gpa": 115.435, "mean_coordination": 5.5, "mean_bond_length_angstrom": 2.127, "formation_energy_ev_per_atom": -1.965, "bulk_modulus_gpa": 109.252, "shear_modulus_gpa": 43.597, "failures": [], "structure_from_the_learned_potential": {"cubic_cell_side_angstrom": 10.941, "positions_angstrom": {"In": [[5.991, 5.045, 7.913], [8.984, 2.695, 6.743], [6.867, 6.261, 5.011], [1.324, 4.642, 3.179], [8.733, 10.909, 4.598], [3.924, 2.099, 8.75], [7.677, 0.123, 1.497], [10.402, 7.939, 5.31], [9.072, 5.661, 8.302], [0.484, 3.734, 9.834], [4.746, 5.685, 2.2], [5.544, 1.115, 5.7], [10.764, 9.026, 1.977], [2.301, 10.54, 10.097], [7.139, 8.741, 6.967], [7.029, 2.601, 3.343], [8.045, 5.738, 1.364], [7.1, 0.35, 8.861], [6.037, 8.737, 3.045], [2.815, 7.285, 4.491], [6.204, 2.903, 0.048], [8.333, 8.322, 10.682], [3.228, 4.839, 10.563], [0.835, 4.954, 6.502], [2.799, 9.932, 6.728], [9.954, 0.499, 10.115], [0.591, 7.777, 8.515], [10.689, 10.724, 7.068], [1.015, 1.727, 4.687], [3.94, 3.901, 5.346], [0.161, 6.227, 0.475], [9.784, 3.013, 1.574], [2.982, 8.504, 1.46], [5.399, 7.868, 10.228]], "Mg": [[1.515, 1.247, 1.513], [4.13, 2.122, 2.23], [4.845, 0.029, 0.598]], "O": [[3.967, 9.354, 10.754], [10.161, 9.484, 3.844], [4.614, 2.581, 6.861], [2.425, 3.353, 9.327], [10.551, 3.886, 7.954], [0.84, 8.913, 6.63], [4.817, 6.816, 8.438], [0.957, 6.346, 4.625], [8.015, 1.239, 10.625], [1.378, 10.176, 1.063], [1.226, 7.471, 1.781], [9.033, 9.465, 6.291], [5.94, 1.45, 1.636], [9.769, 4.574, 0.022], [8.796, 1.523, 2.699], [10.052, 4.097, 5.386], [1.271, 5.891, 9.666], [6.607, 6.492, 2.758], [4.326, 10.198, 2.466], [7.56, 3.722, 1.462], [5.486, 1.201, 9.853], [9.143, 0.92, 8.151], [4.504, 3.852, 1.241], [2.245, 9.297, 3.86], [7.728, 4.39, 4.248], [2.621, 8.166, 8.537], [1.552, 4.639, 1.083], [5.344, 5.258, 5.951], [2.607, 1.008, 3.293], [7.071, 6.572, 10.597], [6.552, 9.241, 0.939], [1.556, 0.618, 6.323], [3.348, 5.229, 3.72], [9.425, 7.32, 1.349], [7.074, 9.127, 9.138], [1.849, 3.592, 5.208], [7.51, 1.745, 5.328], [5.12, 4.005, 9.507], [6.421, 8.246, 5.062], [7.815, 3.975, 7.972], [9.963, 4.835, 2.808], [8.998, 6.522, 4.624], [0.374, 10.138, 9.124], [6.289, 10.685, 7.071], [4.088, 10.667, 5.118], [10.092, 1.25, 5.556], [9.791, 7.263, 9.564], [4.02, 6.635, 0.421], [2.726, 5.738, 7.082], [7.449, 6.629, 7.248], [5.012, 2.554, 4.023], [10.541, 6.567, 7.059], [3.7, 8.023, 6.241], [4.205, 7.624, 2.958], [3.197, 1.204, 0.485], [3.278, 0.135, 8.398], [7.106, 10.476, 3.447], [9.376, 9.991, 0.624], [0.117, 1.958, 0.122], [0.62, 2.586, 2.793]], "Si": [[3.301, 10.514, 3.694], [3.441, 7.099, 7.594], [9.26, 4.954, 4.279]]}}, "structure_relaxed_by_dft": {"cubic_cell_side_angstrom": 10.911, "positions_angstrom": {"In": [[5.964, 5.003, 7.873], [8.957, 2.685, 6.728], [6.855, 6.248, 4.995], [1.315, 4.631, 3.159], [8.677, 10.868, 4.62], [3.916, 2.09, 8.74], [7.665, 0.125, 1.502], [10.355, 7.907, 5.311], [9.028, 5.643, 8.342], [0.483, 3.718, 9.794], [4.743, 5.67, 2.208], [5.519, 1.111, 5.684], [10.754, 9.0, 2.002], [2.305, 10.488, 10.058], [7.107, 8.702, 6.967], [7.001, 2.584, 3.338], [8.035, 5.725, 1.362], [7.087, 0.36, 8.825], [6.013, 8.725, 3.052], [2.79, 7.263, 4.489], [6.199, 2.899, 0.045], [8.322, 8.313, 10.672], [3.225, 4.834, 10.534], [0.819, 4.936, 6.483], [2.8, 9.921, 6.699], [9.932, 0.486, 10.081], [0.598, 7.748, 8.477], [10.668, 10.688, 7.045], [0.994, 1.729, 4.668], [3.916, 3.887, 5.328], [0.164, 6.224, 0.465], [9.741, 2.995, 1.545], [2.989, 8.471, 1.457], [5.398, 7.844, 10.195]], "Mg": [[1.505, 1.247, 1.488], [4.111, 2.121, 2.212], [4.847, 0.029, 0.582]], "O": [[3.969, 9.325, 10.717], [10.103, 9.457, 3.849], [4.608, 2.591, 6.852], [2.418, 3.348, 9.29], [10.516, 3.851, 7.919], [0.854, 8.88, 6.595], [4.814, 6.788, 8.415], [0.935, 6.324, 4.603], [8.011, 1.261, 10.608], [1.381, 10.137, 1.059], [1.239, 7.434, 1.797], [9.006, 9.427, 6.299], [5.923, 1.444, 1.635], [9.728, 4.578, 10.895], [8.777, 1.515, 2.702], [10.032, 4.066, 5.347], [1.282, 5.888, 9.624], [6.601, 6.485, 2.747], [4.301, 10.169, 2.444], [7.541, 3.715, 1.46], [5.484, 1.194, 9.827], [9.122, 0.914, 8.129], [4.498, 3.846, 1.238], [2.212, 9.274, 3.844], [7.698, 4.37, 4.228], [2.626, 8.156, 8.523], [1.543, 4.627, 1.067], [5.323, 5.244, 5.916], [2.586, 1.016, 3.273], [7.078, 6.545, 10.547], [6.537, 9.215, 0.945], [1.559, 0.64, 6.314], [3.331, 5.211, 3.704], [9.41, 7.313, 1.368], [7.062, 9.113, 9.126], [1.837, 3.581, 5.191], [7.482, 1.75, 5.334], [5.097, 3.998, 9.483], [6.409, 8.233, 5.056], [7.785, 3.945, 7.975], [9.925, 4.822, 2.77], [8.97, 6.499, 4.595], [0.384, 10.097, 9.097], [6.254, 10.646, 7.049], [4.076, 10.634, 5.089], [10.058, 1.236, 5.543], [9.781, 7.269, 9.558], [4.021, 6.623, 0.428], [2.713, 5.736, 7.045], [7.43, 6.593, 7.231], [4.979, 2.54, 4.013], [10.485, 6.535, 7.054], [3.702, 8.013, 6.222], [4.197, 7.606, 2.973], [3.194, 1.204, 0.466], [3.292, 0.128, 8.372], [7.054, 10.473, 3.456], [9.368, 9.974, 0.643], [0.122, 1.95, 0.106], [0.606, 2.581, 2.77]], "Si": [[3.275, 10.49, 3.671], [3.441, 7.089, 7.574], [9.232, 4.931, 4.249]]}}, "run_times": ["melt and quench on the learned potential PET-MAD-S 1.6 (with VASP's single points, to correct its pressure), 6 runs (100 to 101 atoms): 2,057 to 6,530 s each on 16 vCPUs (AMD EPYC, Intel Xeon).", "r²SCAN+rVV10 relaxation in VASP, 6 runs (100 to 101 atoms): 511 to 3,400 s each on 16 vCPUs (AMD EPYC, Intel Xeon).", "r²SCAN response to a field in VASP, 4 runs (100 to 101 atoms): 1,260 to 2,653 s each on 16 vCPUs (AMD EPYC, Intel Xeon).", "r²SCAN+rVV10 force constants in VASP, 4 runs (100 to 101 atoms): 956 to 1,424 s each on 16 vCPUs (AMD EPYC, Intel Xeon).", "r²SCAN+rVV10 elastic constants in VASP, 6 runs (100 to 101 atoms): 1,347 to 1,835 s each on 16 vCPUs (AMD EPYC, Intel Xeon).", "HSE06 levels in VASP, 4 runs (100 to 101 atoms): 194 to 423 s each on 16 vCPUs (AMD EPYC, Intel Xeon).", "r²SCAN optical spectrum in VASP, 4 runs (100 to 101 atoms): 1,333 to 2,517 s each on 16 vCPUs (AMD EPYC)."]}